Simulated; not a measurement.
{"formula": "CrRh2Cu", "space_group": "P4/mmm", "property": "orbital make-up of the electronic states", "method": {"name": "r²SCAN, with Löwdin's projections of the states", "program": "our DFT code", "known_error": "In our tests on 61 crystals, our DFT code and VASP agreed within 0.05 eV on a centre and 1 point on a share nine times in ten, but another choice of orbitals often changes a share by 10 to 60% of itself, and typically moves a centre by 0.1 eV, or by 0.3 for an early metal's d and 0.7 for a metal's p."}, "notes": ["Our DFT code projects the states on free atoms' orbitals, made orthogonal by Löwdin's method, and our own script averages over energy, so counts and shares are approximate.", "A shell's centre is the mean energy of the middle 80% of its filled states, over all its element's atoms, and its marks are the means around their 10% and 90% points. Its count includes its share of the bonds, so a formally empty shell has one too.", "Energies are from the Fermi level, and states are counted down to −12 eV, or −17 for Cr 3d. A shell may have gaps between its marks, so its centre is a mean and needn't be a level. Weight in a distant band can pull a mark far out, and the centre too.", "Densities of states are of both spins, and are converged to about 5%, except beside narrow peaks and in dips. Those at the Fermi level are averaged over about 0.1 eV, so beside a steep edge they take in its tail.", "The rest of the states lies in shells that aren't named, such as most elements' outer s, or in no orbital, as between the atoms. Most metals' empty p shells aren't projected on, so their neighbours' counts and shares take in part of that weight.", "The remaining notes are on the crystal's structure and ground state.", "r²SCAN puts the magnetic metals Cr, Fe and Co too low in energy beside many of their compounds, so one that has been made can seem unstable, most of all where that element is among its competing phases.", "r²SCAN can give a metal moments that are too large, or that the real one lacks, and can choose the wrong order."], "structure": {"cell": {"a": 2.708, "c": 7.138}, "sites": [["Cr", "1a", 0, 0, 0], ["Rh", "2h", 0.5, 0.5, 0.2484], ["Cu", "1b", 0, 0, 0.5]], "relaxed_in": "r²SCAN", "starting_structure": "a calculated one from the Alexandria database"}, "values": {"filled_shells": {"Cr 3d": {"electrons_per_atom": 4.9, "centre_eV": -2.12, "lower_mark_eV": -4.4, "upper_mark_eV": -0.5}, "Rh 4d": {"electrons_per_atom": 8.3, "centre_eV": -2.65, "lower_mark_eV": -4.8, "upper_mark_eV": -0.6}, "Cu 3d": {"electrons_per_atom": 9.7, "centre_eV": -2.66, "lower_mark_eV": -4.3, "upper_mark_eV": -1.2}}, "states_at_the_fermi_level_per_eV_per_atom": 0.81, "mean_states_per_eV_per_atom_in_ranges_from_the_fermi_level": {"−1.5 to 0 eV": 1.53, "−0.3 to 0 eV": 1.06, "0 to 0.3 eV": 0.64, "0 to 1.5 eV": 0.63}, "shares_at_the_fermi_level_percent": {"Rh 4d": 54, "Cr 3d": 20, "Cu 3d": 9, "the rest": 17}, "states_at_the_fermi_level_per_eV_per_atom_of_its_element": {"Cr 3d": 0.63, "Rh 4d": 0.88, "Cu 3d": 0.29}}, "ground_state": {"method": "r²SCAN", "program": "our DFT code", "energy_above_hull_meV_per_atom": 56, "magnetic_order": "antiferromagnetic"}, "notes_on_the_results": {"notes": ["Within 1.5 eV of the Fermi level the density of states, per eV and atom and averaged over about 0.1 eV, is highest (1.88) at −1.35 eV. Within 1.5 eV of the Fermi level it is lowest (0.29) at the upper end of that range."]}, "run_times": {"this_property": ["Our DFT code, r²SCAN single point with density of states (16 atoms, 9×9×9 k-mesh, 17×17×17 k-mesh for the density of states, spin-polarised): 89 s on 16 vCPUs (AMD EPYC)."]}}